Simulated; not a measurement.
{"formula": "Ba2In2O5", "space_group": "C2/c", "property": "band gap", "method": {"name": "HSE06, without phonons or spin–orbit coupling, but for the values that name the coupling", "program": "dft", "known_error": "In our tests on 31 oxides and halides of Zn, Cd, Ga, In, Ge, Sn or Sb, HSE06's gap was nearly always narrower than the measured one, by 0.55 eV on average."}, "caution": "The crystal's structure or ground state is in some doubt; see the notes after the results.", "structure": {"cell": {"a": 10.415, "b": 5.986, "c": 10.404, "beta": 113.13}, "sites": [["Ba", "4c", 0.25, 0.25, 0], ["Ba", "4e", 0, 0.2306, 0.25], ["In", "8f", 0.1385, 0.2297, 0.6383], ["O", "4a", 0, 0, 0], ["O", "4d", 0.25, 0.25, 0.5], ["O", "4e", 0, 0.7479, 0.25], ["O", "8f", 0.2011, 0.445, 0.2052]], "relaxed_in": "r²SCAN", "starting_structure": "a calculated one from the Materials Project"}, "values": {"band_gap_eV": 2.07, "gap_type": "direct", "valence_top_at": "Γ", "conduction_bottom_at": "Γ", "least_direct_gap_eV": 2.07, "band_gap_with_spin_orbit_eV": 2.07}, "measured": ["Measured on Ba2In2O5 (Ima2): optical gap 2.94 eV (at an unstated temperature, by diffuse reflectance spectroscopy, on a polycrystal)."], "ground_state": {"method": "r²SCAN", "program": "dft", "energy_above_hull_meV_per_atom": 34, "band_gap_eV": 1.32, "magnetic_order": "none"}, "notes_on_the_results": {"notes": ["Spin–orbit coupling doesn't change the gap in r²SCAN on this structure, and so is taken not to change HSE06's.", "The remaining notes are on the crystal's structure and ground state.", "Another structure of this formula, one from the Materials Project in space group Ima2, lies 33 meV per atom below the crystal."]}, "run_times": {"this_property": ["HSE06 single point with band energies (18 atoms, 64 k-points, bands at 2 k-points): 42 s on 16 vCPUs (AMD EPYC).", "r²SCAN+SOC single point with band energies (18 atoms, 32 k-points, with a search for the band edges over many further k-points): 21 s on 16 vCPUs (AMD EPYC).", "Together these used 17 vCPU-minutes.", "Of these, the runs added for a study of the band edges with spin–orbit coupling (methods run: r²SCAN+SOC) used 5.6 vCPU-minutes.", "A calculation may also rest on runs that weren't added for it."]}}